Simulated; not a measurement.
{"formula": "NiAl2Cl8", "space_group": "C2/c", "property": "magnetic ordering temperature, exchange couplings and magnons", "method": {"name": "r²SCAN+U+rVV10 (U = 2.4 eV on Ni) fit to collinear orders' energies, with a classical Monte Carlo", "program": "The DFT code and UppASD 6.0.2", "known_error": "On oxides and fluorides with a U it was mostly too low, and came within a quarter of the measured ordering temperature for 7 of 9 in our first test but only 1 of 11 in a second, where it gave 0.1 to 2 times the measured one, and it was far too high for a ferromagnetic iodide."}, "notes": ["These values belong to the calculated collinear order, which may well not be the real one, and another order would have others.", "The couplings are from the energies of collinear orders, with the relaxed crystal held. 16 runs were made, in cells of up to 44 atoms. The k-meshes have 9 to 18 points.", "The model leaves out anisotropy, which can hold a collinear order against a small gain.", "The Curie–Weiss temperature is much rougher than an ordering temperature, and can have the wrong sign where couplings compete.", "A coupling's neighbours are the number of such pairs that an atom of its first site has, on average.", "With the same couplings, quantum spins S would have mean-field and Curie–Weiss temperatures (S + 1)/S times as large as these classical ones.", "With a U the couplings and magnons may still be too strong. Classical spins order too low, which can hide that in the temperature.", "The remaining notes are on the crystal's structure and ground state.", "In our tests on five chlorides and bromides, the gap in r²SCAN with a U was up to 1.5 eV too narrow.", "r²SCAN+U+rVV10 can choose the wrong magnetic order, or give one to a crystal that really has none."], "caution": "Some of these results are doubtful; see the notes after them.", "values": {"neel_temperature_K": null, "mean_field_temperature_K": null, "curie_weiss_temperature_K": -0.58, "model_keeps_the_order": false, "magnon_bandwidth_meV": null, "mean_spins_with_what_they_induce_μB": {"Ni": 2.0}, "chief_couplings": [{"pair": "Ni–Ni", "distance_Å": 5.74, "neighbours": 2, "spins": "opposed", "J_meV": 0.02}, {"pair": "Ni–Ni", "distance_Å": 7.27, "neighbours": 2, "spins": "opposed", "J_meV": -0.04}, {"pair": "Ni–Ni", "distance_Å": 7.34, "neighbours": 2, "spins": "opposed", "J_meV": -0.05}, {"pair": "Ni–Ni", "distance_Å": 7.47, "neighbours": 2, "spins": "parallel", "J_meV": -0.01}, {"pair": "Ni–Ni", "distance_Å": 9.17, "neighbours": 4, "spins": "parallel", "J_meV": 0.0}, {"pair": "Ni–Ni", "distance_Å": 9.36, "neighbours": 2, "spins": "opposed", "J_meV": 0.0}]}, "structure": {"cell": {"a": 16.759, "b": 7.471, "c": 11.476, "beta": 131.48}, "sites": [["Ni", "4e", 0, -0.0048, 0.25], ["Al", "8f", 0.0874, 0.251, 0.5342], ["Cl", "8f", 0.0721, 0.2248, 0.1924], ["Cl", "8f", 0.0861, 0.2424, 0.7218], ["Cl", "8f", 0.1561, 0.0112, 0.5229], ["Cl", "8f", 0.1628, 0.4877, 0.5546]], "relaxed_in": "r²SCAN+U+rVV10 (U = 2.4 eV on Ni)", "starting_structure": "a calculated one from the Materials Project"}, "ground_state": {"method": "r²SCAN+U+rVV10", "program": "dft", "energy_above_hull_meV_per_atom": 33, "magnetic_order": "antiferromagnetic", "kind_of_order_is_decided_in_this_method": false}, "notes_on_the_results": {"notes": ["They are fitted to E = −Σ J e·e over pairs of unit vectors, so a positive J favours parallel spins. There are 7 couplings, out to 9.4 Å, which take in those of longer bonds. Of the couplings, 1 is too small to tell from none, and taken as none. The fit misses the energies by 0.00 meV per spin, where those energies span 0.23 meV per spin.", "All of one atom's couplings add up to: Ni +0.14 meV. In such a sum each counts as positive where it favours this order. In the model, parallel spins lie 0.14 meV per spin above this order, with the structure held.", "Cooled in UppASD, the model ends in another collinear order, 0.04 meV per spin below this order. That gain is 35.0% of the cooled state's energy. In that state the Ni–Ni pairs at 5.74 Å that are opposed in this order have a mean cosine of +1.00, and the Ni–Ni pairs at 9.17 Å that are parallel in this order have a mean cosine of −1.00.", "In a classical Monte Carlo (UppASD) the cooled state orders at 0.55 K, against 0.82 K in mean field. Since that state isn't the collinear order that was calculated, neither of its temperatures is given as a value.", "The remaining notes are on the crystal's structure and ground state.", "Learned potentials relaxed some other structures of this formula and put them higher, and DFT didn't calculate them, so one may still be lower.", "The magnetic order is undecided, since the lowest states are too close to rank with confidence."]}, "run_times": {"this_property": ["r²SCAN+U+rVV10 single point, 16 runs (spin-polarised): from 9 s (22 atoms, 18 k-points) to 23 s (44 atoms, 12 k-points) on 16 vCPUs (AMD EPYC), summing to 4.5 min.", "UppASD, classical Heisenberg Monte Carlo temperature scan with the model's ground state (2 spins and 14 couplings per cell, supercells of some thousands of spins): 29 s on 16 vCPUs (AMD EPYC).", "Together these used 80 vCPU-minutes."]}}